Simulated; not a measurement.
{"material": "amorphous SiO₂/largely crystalline HfO₂ with an oxide layer of 75% Nd and 25% Sr", "family": "dipole layers between amorphous silica and largely crystalline hafnia", "design": {"dopant": "Nd", "codopant": "Sr", "share": 25}, "added_cations_1e14_per_cm2": {"Nd": 5.44, "Sr": 1.81}, "method": "Learned potentials made this structure. NEP89 quenched the two films, and PET-MAD relaxed them, and then, with every mass set to 25 u, melted the middle of the stack at 5000 K, held it at 3200 K for 4.5 ps, cooled it to 1400 K in 9 ps and then to 100 K, and relaxed it. r²SCAN in our DFT code at 500 eV (PAW, Γ point, dipole correction) then relaxed it for up to 12 steps, towards 0.12 eV/Å. Atoms tagged 0 stayed where the potentials put them, and those tagged 2 moved as one body. The undoped stacks' and crystalline oxides' values were calculated beforehand in our DFT code, with the same PAW files. A threshold shift is the vacuum step of a blank, which is the same stack with a layer of HfO₂, less this stack's. The learned potential is poor for open 4f shells, so it melted La in place of Nd, and only the DFT relaxation tells the two apart. There Nd is trivalent, with its 4f electrons held in the core, so their levels are left out of the gap.", "check_against_measurements": "This method missed its check: for six elements, differences between mean shifts were 0.32 V off, where 0.25 was allowed and predicting no change gives 0.44. That supports a large change's direction, and not its size. The other quantities are unchecked. No measured shift was compared for Nd. Measured with Sr alone, in other stacks: the most negative of five caps of unknown dose (Kirsch et al., Applied Physics Letters, 2008), whose shifts were 0.25 to 0.6 V in size (Sivasubramani et al., VLSI Symposium 2007).", "limits": "There is no silicon channel, gate metal or fixed charge, and the layer was put at the interface by hand. The potentials have no explicit long-range electrostatics. PET-MAD's energies favour large dipoles more than r²SCAN's do, so it probably exaggerates differences between layers. The slab's free faces can set its gap. The melt's height is fixed by an assumed volume for each oxide, which the added thickness mostly repeats.", "note": "This is one small glass. Its step scatters from glass to glass by 0.6 to 1.2 V, depending on the layer, so only the mean of many is a prediction. A state's shares are as our DFT code divides it among the atoms, and another division would give other shares.", "caution": "Some of these results are doubtful; see the notes after them.", "zero_of_the_shifts": "The blank only adds HfO₂ to HfO₂, which should shift nothing, yet its vacuum step lies 0.26 ± 0.05 V from that of the stack with no layer, for an unknown cause. So the zero of these shifts is unsure by about that much, and those from the blank were mostly more negative than the measured ones.", "threshold_shift_of_all_cells_V": {"mean": -0.916, "standard_error": 0.079, "cells": 127, "mean_from_the_stack_with_no_layer": -0.652}, "r2SCAN": {"vacuum_step_hafnia_less_silica_eV": 0.275, "slab_gap_eV": 3.831, "highest_filled_state_shares": {"O": 0.95, "Si": 0.0, "Hf": 0.05, "Nd": 0.0, "Sr": 0.0}, "lowest_empty_state_shares": {"O": 0.64, "Si": 0.15, "Hf": 0.11, "Nd": 0.06, "Sr": 0.03}, "threshold_shift_V": -1.86, "largest_force_left_eV_per_angstrom": 0.2, "dopants": {"Nd": {"effective_coordination_number": 5.45, "oxygen_bond_angstrom": 2.382, "share_of_its_oxygens_on_Si": 0.36, "share_of_its_oxygens_on_Hf": 0.68}, "Sr": {"effective_coordination_number": 5.65, "oxygen_bond_angstrom": 2.551, "share_of_its_oxygens_on_Si": 0.3, "share_of_its_oxygens_on_Hf": 0.8}}, "Si_O_Si_bridges": 43, "oxygens_on_one_Si": 10, "O_O_bonds": 0}, "structure_from_the_learned_potentials": {"cell_angstrom": [10.5, 10.5, 29.0], "elements": "O O Si O O O O Si O O O Si O O O Si O Si Si O O O O O O O Si O Si Si O O O Si O O Si O Si O Si O O O O Si O O Si O Si O O O O Si O O Si O O Si Si O O Si Si O Si Si O O O Hf O Hf O Hf Hf Hf Hf Hf O O O O O Hf O O O O O O O Hf O Hf O Hf O Hf O O Hf O Hf O Hf O O O Hf O O O O Hf O O O O O Hf O Hf Hf O O O Hf O Hf O O O O Hf O Hf O O O O Nd O O Sr Nd O O O Nd O Nd Sr O O O Nd O O Nd", "tags": "0111011001111001111101001101100101010000011001100000110001111011000011011112221212222212111212112221222111221211112221221212112112111111222221211111111111111111111", "positions_angstrom": [[8.967, 6.445, 8.067], [1.64, 9.597, 12.077], [2.452, 2.981, 11.315], [5.041, 6.862, 9.587], [9.405, 0.626, 7.953], [10.402, 8.134, 14.899], [9.312, 4.754, 10.16], [9.169, 3.607, 6.198], [5.308, 5.463, 5.239], [4.932, 3.798, 14.14], [10.464, 4.675, 12.614], [7.701, 6.909, 11.816], [2.753, 5.16, 14.721], [7.286, 8.563, 7.83], [1.901, 3.538, 7.48], [0.634, 0.451, 11.96], [8.155, 10.42, 10.179], [2.032, 4.39, 8.824], [9.524, 10.341, 9.358], [2.741, 9.501, 9.563], [4.008, 9.13, 7.319], [3.605, 4.784, 9.068], [6.119, 5.39, 7.672], [0.86, 5.498, 8.74], [3.937, 0.26, 11.456], [7.011, 10.446, 12.708], [3.455, 10.267, 8.315], [8.68, 2.891, 12.123], [2.966, 9.503, 11.159], [6.698, 5.622, 6.12], [3.082, 10.198, 5.158], [0.134, 0.357, 10.405], [2.336, 0.606, 7.491], [8.937, 7.508, 14.518], [7.866, 4.524, 5.773], [10.225, 0.651, 13.229], [9.377, 0.523, 6.326], [7.292, 7.122, 5.764], [1.704, 3.716, 5.877], [3.676, 7.601, 5.024], [1.979, 0.696, 5.896], [1.638, 1.754, 11.962], [6.096, 7.232, 12.084], [3.804, 6.419, 7.204], [4.608, 0.813, 8.838], [3.332, 3.822, 13.999], [6.188, 1.42, 10.824], [8.884, 2.026, 5.874], [8.414, 7.812, 8.741], [9.402, 3.874, 7.783], [4.685, 5.792, 8.395], [0.396, 0.261, 5.748], [1.581, 3.508, 10.091], [2.759, 4.031, 12.477], [2.661, 4.949, 5.314], [9.754, 5.168, 8.688], [0.123, 4.007, 5.516], [7.85, 5.341, 12.09], [6.893, 10.44, 11.132], [3.76, 8.136, 11.602], [7.919, 7.393, 10.269], [7.172, 8.71, 6.196], [9.159, 4.373, 11.729], [3.921, 2.66, 10.703], [8.358, 9.813, 5.827], [4.127, 9.036, 5.703], [3.829, 6.07, 5.621], [2.122, 2.226, 5.32], [5.218, 7.831, 10.851], [4.651, 1.289, 10.391], [5.762, 9.239, 5.53], [9.705, 8.775, 8.954], [6.867, 5.708, 16.611], [6.966, 2.75, 19.165], [3.414, 9.584, 15.3], [3.812, 9.431, 22.441], [0.311, 5.55, 23.921], [2.06, 1.595, 23.545], [6.925, 7.666, 17.363], [7.308, 4.187, 22.451], [5.586, 5.649, 19.838], [2.061, 6.847, 23.549], [9.051, 5.598, 21.97], [7.313, 7.995, 23.976], [9.048, 0.347, 21.958], [0.31, 7.993, 23.972], [3.781, 9.702, 20.327], [0.31, 4.184, 22.447], [7.284, 9.594, 20.388], [2.287, 7.304, 16.415], [0.269, 9.868, 20.24], [5.563, 8.317, 22.161], [9.074, 5.933, 14.805], [2.059, 5.596, 21.966], [4.139, 2.744, 16.919], [8.561, 4.649, 16.279], [7.308, 2.742, 23.974], [7.31, 9.433, 22.442], [9.057, 3.071, 22.158], [9.08, 5.803, 19.732], [9.059, 8.317, 22.158], [0.309, 9.432, 22.443], [7.305, 0.3, 23.916], [0.01, 4.33, 19.881], [8.925, 0.058, 19.589], [2.046, 8.704, 18.549], [9.056, 1.596, 23.544], [5.558, 3.07, 22.16], [2.075, 10.472, 19.575], [5.562, 5.599, 21.968], [7.106, 0.814, 18.502], [2.719, 2.383, 14.563], [3.861, 1.134, 15.817], [10.068, 0.754, 17.919], [3.812, 0.297, 23.915], [2.062, 3.068, 22.155], [0.31, 2.74, 23.967], [10.336, 2.734, 18.415], [5.557, 0.348, 21.956], [3.811, 7.992, 23.972], [7.348, 4.392, 20.363], [2.06, 8.318, 22.157], [10.46, 7.148, 19.752], [5.562, 6.846, 23.554], [5.579, 9.099, 18.06], [3.542, 3.05, 18.806], [5.558, 1.593, 23.545], [8.197, 3.241, 17.726], [3.83, 4.447, 20.381], [0.302, 0.3, 23.914], [5.599, 10.384, 19.642], [7.794, 8.266, 15.433], [3.681, 8.681, 17.198], [3.405, 0.237, 17.699], [5.698, 0.877, 15.151], [5.07, 1.845, 19.628], [7.307, 5.55, 23.932], [9.059, 6.848, 23.554], [3.807, 2.74, 23.974], [3.81, 4.184, 22.448], [2.057, 0.345, 21.962], [7.189, 6.773, 19.245], [3.81, 5.55, 23.924], [5.559, 4.174, 18.497], [2.121, 6.187, 19.625], [8.259, 2.986, 14.954], [10.439, 3.499, 16.554], [8.074, 0.664, 16.33], [1.984, 7.403, 14.309], [8.476, 9.01, 17.942], [8.885, 2.046, 19.827], [4.347, 6.762, 18.723], [0.049, 2.893, 14.078], [2.613, 4.636, 18.04], [6.727, 2.442, 13.357], [5.706, 9.022, 14.195], [1.783, 1.993, 19.139], [5.121, 7.586, 16.127], [9.334, 5.977, 17.695], [4.445, 5.267, 16.519], [8.547, 7.748, 12.916], [5.88, 9.271, 10.506], [0.022, 8.079, 17.504]]}, "structure_after_r2SCAN": {"cell_angstrom": [10.5, 10.5, 29.0], "elements": "O O Si O O O O Si O O O Si O O O Si O Si Si O O O O O O O Si O Si Si O O O Si O O Si O Si O Si O O O O Si O O Si O Si O O O O Si O O Si O O Si Si O O Si Si O Si Si O O O Hf O Hf O Hf Hf Hf Hf Hf O O O O O Hf O O O O O O O Hf O Hf O Hf O Hf O O Hf O Hf O Hf O O O Hf O O O O Hf O O O O O Hf O Hf Hf O O O Hf O Hf O O O O Hf O Hf O O O O Nd O O Sr Nd O O O Nd O Nd Sr O O O Nd O O Nd", "tags": "0111011001111001111101001101100101010000011001100000110001111011000011011112221212222212111212112221222111221211112221221212112112111111222221211111111111111111111", "positions_angstrom": [[8.967, 6.445, 8.067], [1.65, 9.568, 12.083], [2.397, 2.96, 11.273], [5.044, 6.871, 9.58], [9.405, 0.626, 7.953], [10.524, 8.3, 14.786], [9.304, 4.78, 10.151], [9.169, 3.607, 6.198], [5.308, 5.463, 5.239], [4.969, 3.755, 13.859], [10.444, 4.435, 12.553], [7.763, 6.902, 11.78], [2.958, 5.326, 14.511], [7.286, 8.563, 7.83], [1.901, 3.538, 7.48], [0.631, 0.418, 11.984], [8.114, 10.447, 10.096], [2.023, 4.384, 8.827], [9.519, 10.338, 9.359], [2.753, 9.499, 9.568], [4.008, 9.13, 7.319], [3.595, 4.79, 9.061], [6.119, 5.39, 7.672], [0.86, 5.498, 8.74], [3.932, 0.253, 11.471], [7.127, 10.481, 12.684], [3.455, 10.267, 8.315], [8.508, 2.823, 11.912], [2.979, 9.486, 11.167], [6.698, 5.622, 6.12], [3.082, 10.198, 5.158], [0.11, 0.321, 10.436], [2.336, 0.606, 7.491], [9.109, 7.626, 14.33], [7.866, 4.524, 5.773], [10.258, 0.63, 13.281], [9.377, 0.523, 6.326], [7.292, 7.122, 5.764], [1.704, 3.716, 5.877], [3.676, 7.601, 5.024], [1.979, 0.696, 5.896], [1.629, 1.723, 11.954], [6.154, 7.223, 12.078], [3.804, 6.419, 7.204], [4.608, 0.813, 8.838], [3.376, 3.905, 13.842], [6.158, 1.424, 10.848], [8.884, 2.026, 5.874], [8.414, 7.812, 8.741], [9.402, 3.874, 7.783], [4.685, 5.792, 8.395], [0.396, 0.261, 5.748], [1.53, 3.445, 10.029], [2.696, 4.071, 12.366], [2.661, 4.949, 5.314], [9.754, 5.168, 8.688], [0.123, 4.007, 5.516], [7.901, 5.349, 12.108], [6.914, 10.469, 11.121], [3.798, 8.133, 11.615], [7.886, 7.376, 10.224], [7.172, 8.71, 6.196], [9.11, 4.279, 11.686], [3.861, 2.637, 10.648], [8.358, 9.813, 5.827], [4.127, 9.036, 5.703], [3.829, 6.07, 5.621], [2.122, 2.226, 5.32], [5.258, 7.824, 10.857], [4.633, 1.284, 10.398], [5.762, 9.239, 5.53], [9.706, 8.773, 8.952], [6.884, 5.714, 16.22], [7.097, 2.945, 18.809], [3.422, 9.591, 15.18], [3.866, 9.576, 22.156], [0.365, 5.694, 23.636], [2.113, 1.739, 23.259], [7.142, 7.671, 17.108], [7.362, 4.332, 22.166], [5.626, 5.775, 19.601], [2.115, 6.991, 23.264], [9.104, 5.742, 21.684], [7.366, 8.14, 23.691], [9.102, 0.491, 21.673], [0.364, 8.137, 23.686], [3.915, 9.849, 20.056], [0.364, 4.328, 22.161], [7.338, 9.827, 20.077], [2.413, 7.302, 16.428], [0.306, 9.982, 19.937], [5.617, 8.461, 21.875], [9.271, 6.047, 14.561], [2.113, 5.741, 21.68], [4.29, 2.832, 16.672], [8.637, 4.812, 15.982], [7.362, 2.887, 23.688], [7.364, 9.578, 22.156], [9.111, 3.215, 21.872], [9.102, 5.777, 19.305], [9.113, 8.461, 21.872], [0.363, 9.577, 22.157], [7.359, 0.445, 23.63], [0.197, 4.447, 19.639], [8.996, 0.195, 19.268], [2.155, 8.852, 18.398], [9.11, 1.741, 23.258], [5.612, 3.215, 21.874], [2.161, 10.594, 19.411], [5.616, 5.744, 21.682], [7.198, 1.055, 18.062], [2.695, 2.517, 14.488], [3.934, 1.192, 15.668], [10.178, 0.915, 17.59], [3.866, 0.442, 23.629], [2.116, 3.212, 21.869], [0.364, 2.885, 23.681], [10.505, 2.88, 18.182], [5.611, 0.492, 21.67], [3.865, 8.136, 23.686], [7.353, 4.506, 20.121], [2.114, 8.462, 21.872], [10.528, 7.125, 19.359], [5.616, 6.991, 23.269], [5.791, 9.153, 17.813], [3.668, 3.149, 18.552], [5.612, 1.738, 23.259], [8.588, 4.044, 17.898], [3.896, 4.569, 20.089], [0.356, 0.444, 23.629], [5.677, 10.577, 19.288], [7.902, 8.356, 15.18], [3.844, 8.704, 17.145], [3.684, 0.33, 17.562], [5.721, 0.881, 14.953], [5.263, 2.063, 19.397], [7.361, 5.695, 23.646], [9.113, 6.992, 23.268], [3.861, 2.884, 23.688], [3.864, 4.328, 22.163], [2.111, 0.489, 21.676], [7.234, 6.85, 18.999], [3.864, 5.694, 23.638], [5.647, 4.345, 18.192], [2.156, 6.217, 19.349], [8.305, 3.016, 14.908], [10.546, 3.636, 16.311], [8.24, 0.474, 15.967], [2.158, 7.604, 14.332], [8.587, 9.194, 17.699], [8.971, 2.186, 19.485], [4.357, 6.906, 18.514], [0.171, 2.834, 14.081], [2.671, 4.662, 17.773], [6.754, 2.422, 13.321], [5.723, 9.038, 14.06], [1.915, 2.078, 18.872], [5.207, 7.624, 15.949], [9.159, 6.477, 17.266], [4.473, 5.409, 16.34], [8.704, 7.82, 12.726], [5.895, 9.28, 10.539], [0.146, 8.287, 17.366]]}, "notes_on_the_results": {"known_limit": "Where our DFT code holds a lanthanide's 4f shell in the core, it uses pslibrary's PAW files with an added f projector. That projector was set by agreement with VASP, so a repeat in VASP isn't wholly independent. "}, "run_times": ["melt and quench of 2 cells with the learned potential PET-MAD, 64 runs (163 atoms): 2,033 to 6,012 s each on 4 vCPUs (AMD EPYC, Intel Xeon).", "r²SCAN relaxation in our DFT code, 127 runs (163 atoms): 137 to 803 s each on 16 vCPUs (AMD EPYC, Intel Xeon).", "HSE06 single point in our DFT code, 4 runs (163 atoms): 498 to 912 s each on 16 vCPUs (AMD EPYC, Intel Xeon)."]}